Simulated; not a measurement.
{"formula": "Nb3Pb", "space_group": "Pm-3n", "property": "relaxed structure and ground state", "method": {"name": "r²SCANh", "program": "dft", "in_general": "The crystal is relaxed with density functional theory in a plane-wave PAW code, using r²SCANh, a hybrid of r²SCAN with a tenth of exact exchange, with spin. DFT starts from a learned potential's guess (PET-MAD or PET-OMat) where that lies near the starting structure, and from the starting structure too where the guess goes far. A few collinear magnetic orders are tried wherever a moment survives, and the relaxation keeps the starting symmetry unless such an order lowers it. All this is at 0 K, for perfectly ordered crystals, without zero-point energy, spin–orbit coupling, a Hubbard U or long-range dispersion forces. Here r²SCAN relaxes each crystal first and searches its magnetic orders. r²SCANh then relaxes it again on a coarser k-mesh, and its energy is corrected to the usual mesh by the change that r²SCAN shows between the two. That leaves an error of about 2 meV per atom in an insulator, and up to 20 in a metal. Where both functionals give a crystal no moments and a gap of over 0.15 eV, and r²SCAN shows that the coarser mesh displaces its structure, that is corrected in the same way."}, "notes": ["r²SCANh began from r²SCAN's result, and ran on a coarser k-mesh. Its energy is corrected to the usual mesh by the change that r²SCAN shows between the two, which in a metal leaves it uncertain by 5 to 20 meV per atom."], "values": {"volume_Å3_per_atom": 19.03, "density_g_per_cm3": 10.6, "formation_energy_eV_per_atom": -0.024, "band_gap_eV": 0.0, "magnetic_order": "ferromagnetic", "net_spin_moment_μB_per_formula_unit": 0.72, "largest_atomic_spin_moment_μB": 0.13}, "structure": {"cell": {"a": 5.34}, "sites": [["Nb", "6c", 0.25, 0, 0.5], ["Pb", "2a", 0, 0, 0]], "relaxed_in": "r²SCANh", "starting_structure": "a measured one from the Crystallography Open Database", "before_relaxation": {"space_group": "Pm-3n", "cell": {"a": 5.27}, "sites": [["Nb", "6c", 0.25, 0, 0.5], ["Pb", "2a", 0, 0, 0]]}}, "measured": ["Measured at an unlisted temperature: a = 5.270 Å (Monatshefte für Chemie 94, 473, 1963; COD 1523834). The relaxed volume is 4.0% larger."], "notes_on_the_results": {"notes": ["Relaxed Nb₃Pb: space group Pm-3n, 8 atoms in the primitive cell, 19.03 Å³ per atom, 10.60 g/cm³", "Neighbours: Nb has 10 Nb (2 at 2.67 and 8 at 3.27 Å) and 4 Pb at 2.99 Å. Pb has 12 Nb at 2.99 Å [icosahedron].", "Formation energy: −0.024 eV per atom, from bcc Nb (space group Im-3m) and fcc Pb (space group Fm-3m).", "Magnetism: ferromagnetic, with a net moment of 0.72 μB per formula unit (μ₀M = 0.110 T). The moments within atomic spheres, whose radii are about 0.4 of each atom's shortest bond and so grow with it, are Nb 0.13 μB. This order is the lowest that a search in r²SCAN found from seven collinear starts.", "r²SCAN had relaxed the crystal to 19.16 Å³ per atom.", "Band gap (r²SCANh): none, so it is a metal."]}, "run_times": {"this_calculation": ["r²SCAN single point, 11 runs: from 6 s (8 atoms, 256 k-points, light settings) to 29 s (8 atoms, 9×9×9 k-mesh, spin-polarised) on 4 vCPUs, summing to 3.5 min.", "r²SCAN single point (16 atoms, 128 k-points, spin-polarised, light settings): 11 s on 16 vCPUs (Intel Xeon).", "r²SCAN relaxation, 2 runs (8 atoms, 256 k-points, spin-polarised, 4 steps): 14 to 35 s each on 4 vCPUs.", "r²SCANh relaxation (8 atoms, 5×5×5 k-mesh, spin-polarised, 4 steps): 3.7 min on 16 vCPUs (Intel Xeon).", "Together these used 80 vCPU-minutes."]}}